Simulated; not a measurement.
{"step": "CHC* → C2* + H*", "face": "Ni₂Al₃(10-11)", "about": "Part of a network of reactions for the thermal atomic layer deposition of Ni2Al3 on itself. The slab was cut from the crystal at rev-vdW-DF2's lattice (a = 4.023, c = 4.895 Å), and is 8.5 Å thick, with its lowest 56% of atoms held and Al outermost. In rev-vdW-DF2 it had the lowest surface energy of 27 endings of 9 low-index faces that aren't polar, each in its smallest cell, at chemical potentials midway between those of the film's equilibria with its two neighbouring solids. In rev-vdW-DF2's tests of this slab with Cl, CO and an adatom, a finer k-mesh than the energies' moved an energy of adsorption by up to 0.01 eV (0.9%), a wider cell (where the site was the same) by 0.01 eV (0.9%), and more held layers by 0.04 eV (2.9%), where the percentages are of those energies' mean size.", "method": "Plane-wave PAW DFT in our DFT code. rev-vdW-DF2 made the structures and vibrations, from starts that learned potentials proposed, and r²SCAN+rVV10, optB88-vdW and RPBE are single points on those structures. optB88-vdW is close kin to rev-vdW-DF2, so their agreement shows little, and RPBE has no dispersion, so it binds large fragments too weakly. A star marks what is adsorbed. Each fragment is alone in its cell on a clean face, where a film that grows is crowded and rough. Energies are electronic, with no zero-point energy unless they say so. The slab is Al60Ni30, with its lowest 50 atoms held, in a cell of 1.21 nm² by 25 Å, with a dipole correction. Its k-mesh is 2×2 shifted for structures and 3×3 for energies, which are extrapolated from a Gaussian smearing of 0.2 eV. Each energy had a search for lower electronic states. rev-vdW-DF2's also tested for a magnet, and the other methods have spin only where it found one. Wavenumbers are with the slab held still, so by the reduced mass the stretch of a bond to one of its atoms is too low, by up to about half where that atom is much the lighter. Reactants and products are each at their lowest found, and apart, from runs that aren't among those timed here. Atoms count as bonded within 1.22 times the sum of their covalent radii plus 0.1 Å, and hollows of different stacking aren't told apart.", "search": "The learned potential PET-MAD began 18 scans and 40 guesses with the bonds half made, and refined the lowest, which it also tried at 24 other places. Another learned potential climbed from 32 copies of the lowest tops. DFT tried 2 of the lowest paths, and a lower one may exist. Moves between sites and conformers are taken to be faster than the step. One calculator jumped between all these structures, which is the likely cause of any warning on its trajectory's energy.", "known_errors": ["Against 15 barriers of small molecules on Ru, Rh, Ir and NiAl, derived from measurements (three are those of functionals that match molecular beams, one of them RPBE), the mean absolute error was 0.41 eV (46% of the mean size) in rev-vdW-DF2, 0.50 (55%) in r²SCAN+rVV10, 0.35 (39%) in optB88-vdW and 0.16 (18%) in RPBE. On average rev-vdW-DF2 put the 7 from the gas 0.56 eV (77%) too low, the 5 splittings on the surface 0.29 eV (31%) too low and the 3 recombinations 0.28 eV (22%) too high. In rev-vdW-DF2, 29 differences between them of over 0.2 eV (0.87 on average) were 58% off, and 86% had the right sign. So rev-vdW-DF2 missed our pass mark (0.2 eV and 25%, with differences under 50% off and 85% right in sign). RPBE met it. Trends between faces are barely tested. No measured case had a halogen, a precursor or a large ligand, or was on Mo or a silicide.", "A random 162 steps were searched again on PET-MAD alone, about three times as hard and from another seed. In rev-vdW-DF2 its top was over 0.1 eV lower (about 14% of a typical barrier) in 24, and that much higher in 11. Only 10 of the lower ones were converged saddles that lead to the products, and those were at most 0.5 eV lower.", "As a test of the program alone, VASP made r²SCAN+rVV10 single points on the same structures for 1099 steps of smaller fragments without spin. Its barriers differed from our DFT code's by a mean 0.004 eV (0.6% of their mean size), and by at most 0.03."], "outcome": "The top is a saddle that was converged on DFT's forces, with a negative curvature along its mode. DFT relaxations from its two sides gave the structures before and after it. Those could stop at 0.05 eV/Å, so either may be a shelf and no true minimum.", "top_above_the_reactants_eV": {"rev-vdW-DF2": 1.04, "r²SCAN+rVV10": 1.04, "optB88-vdW": 0.98, "RPBE": 1.13, "range": "0.15 eV, 14% of their mean size (0.06 eV without RPBE)"}, "reaction_energy_eV": {"rev-vdW-DF2": 0.35, "r²SCAN+rVV10": 0.42, "optB88-vdW": 0.23, "RPBE": 0.44, "range": "0.21 eV, 58% of their mean size (0.19 eV without RPBE)", "signs": "agree"}, "rates": {"about": "By transition-state theory, at kT/h over the highest in free energy of the top and the two sides, with no tunnelling, diffusion or count of equivalent paths. Where two fragments meet, a constant is per site, and is to be multiplied by both coverages. The adsorbate's atoms vibrate harmonically on a rigid slab, with imaginary modes and those under 50 cm⁻¹ raised to that, which understates the entropy of what is loosely bound.", "°C": [200, 300, 400], "forward": {"rev-vdW-DF2_zero_point_change_to_the_top_eV": -0.12, "rev-vdW-DF2_prefactor_over_the_top_at_300_°C_per_s": "1.1e+13", "log10_rate_constant_per_s": {"rev-vdW-DF2": [3.2, 5.0, 6.2], "r²SCAN+rVV10": [3.2, 4.9, 6.2], "optB88-vdW": [3.9, 5.5, 6.7], "RPBE": [2.2, 4.2, 5.5], "range": [1.7, 1.3, 1.2], "range_without_RPBE": [0.7, 0.6, 0.5]}}, "backward": {"rev-vdW-DF2_zero_point_change_to_the_top_eV": -0.01, "rev-vdW-DF2_prefactor_over_the_top_at_300_°C_per_s": "5.0e+12", "log10_rate_constant_per_s": {"rev-vdW-DF2": [5.5, 6.7, 7.6], "r²SCAN+rVV10": [6.1, 7.3, 8.1], "optB88-vdW": [4.8, 6.2, 7.2], "RPBE": [5.4, 6.7, 7.6], "range": [1.3, 1.1, 0.9], "range_without_RPBE": [1.3, 1.1, 0.9]}}}, "in_rev-vdW-DF2": {"apart": {"CHC*": "C to 3 Al; C to 2 Al", "C2*": "C to 2 Al (×2)", "H*": "H to 1 Al"}, "along_the_path": {"before": {"eV_against_the_top_on_the_structures_mesh": -0.82, "parting_C2–H3_Å": 1.11, "bonded": "C to 3 Al; C to 2 Al"}, "top": {"eV_against_the_top_on_the_structures_mesh": 0.0, "parting_C2–H3_Å": 1.71, "bonded": "C to 2 Al (×2); H to 1 Al"}, "after": {"eV_against_the_top_on_the_structures_mesh": -0.57, "parting_C2–H3_Å": 2.91, "bonded": "C to 3 Al (×2); H to 1 Al"}}, "at_the_top": {"bonds_to_the_slab_Å": {"C1–Al(s)": [1.99, 2.01], "C2–Al(s)": [2.01, 2.3], "H3–Al(s)": [1.68]}, "own_bonds_Å": {"C1–C2": 1.31}, "bader_charge_e": -2.53, "bader_charges_e": {"C1": -1.21, "C2": -0.83, "H3": -0.49}, "work_function_eV": {"clean": 3.87, "with_it": 4.11}, "largest_move_of_a_slab_atom_Å": 0.35, "wavenumbers_cm-1": "767i 207 342 391 462 491 807 1498 1584", "structure_Å": "C1 0.00 0.00 1.19; C2 1.29 -0.10 1.34; H3 1.94 1.43 1.76; Al(s) -1.20 1.13 0.09; Al(s) -0.34 -1.58 -0.01; Al(s) 2.56 -1.03 0.09; Al(s) 1.75 1.80 0.14"}}, "run_times": ["a search for a fragment's poses with the learned potential PET-MAD (93 atoms): 284 s on 16 vCPUs (Intel Xeon).", "a search for a step's saddles with the learned potential PET-MAD (93 atoms): 602 s on 16 vCPUs (Intel Xeon).", "rev-vdW-DF2 search for a saddle and its ends in our DFT code, with the learned potential PET-MAD choosing the steps (93 atoms): 1,473 s on 16 vCPUs (Intel Xeon).", "rev-vdW-DF2 relaxation of a slab in our DFT code (90 atoms): 31 s on 16 vCPUs (AMD EPYC).", "rev-vdW-DF2 single point on a slab in our DFT code, with a search for lower electronic states, 3 runs (90 to 93 atoms): 43 to 650 s each on 16 vCPUs (Intel Xeon).", "r²SCAN+rVV10 single point on a slab in our DFT code, with a search for lower electronic states, 2 runs (90 to 93 atoms): 106 to 135 s each on 16 vCPUs (AMD EPYC).", "optB88-vdW single point on a slab in our DFT code, with a search for lower electronic states, 2 runs (90 to 93 atoms): 32 to 67 s each on 16 vCPUs (AMD EPYC).", "RPBE single point on a slab in our DFT code, with a search for lower electronic states, 2 runs (90 to 93 atoms): 42 to 80 s each on 16 vCPUs (AMD EPYC, Intel Xeon).", "searches for saddles and their ends with a learned potential, and not DFT (93 atoms): 14 s on one shared H100.", "rev-vdW-DF2 force constants of an adsorbate by finite differences in our DFT code (93 atoms): 310 s on 16 vCPUs (AMD EPYC)."]}